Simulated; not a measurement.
{"formula": "RbNp2Br11", "space_group": "Ibam", "property": "Mössbauer parameters", "of": {"nucleus": "237Np"}, "method": {"name": "r²SCAN", "program": "dft", "known_error": "In our tests its isomer shifts missed 6 measured ones by 6 mm/s on average, of a range of 92."}, "notes": ["The parameters are for atoms at rest. They are calculated with harder PAW data than usual. Velocities are for the γ ray of 59.54 keV. They are calculated without the U, on the structure and in the magnetic order that r²SCAN+U gave. The coupling is eQVzz, for the ground level's tabulated quadrupole moment Q of +3886 mb (Stone, IAEA, INDC(NDS)-0833, 2021).", "The isomer shift is against NpAl₂, from the density at the nucleus by a straight line that is fitted to the measured shifts of 6 sites. So few sites, of which only one is in a metal, make the known error itself unsure. The one of Np(VI) was missed by 16 mm/s when it was left out of the fit. We haven't compared this nucleus's calculated couplings with measured ones.", "Spin–orbit coupling is left out, which can move the gradients at and beside Np. In our tests it moved some heavy elements' by next to nothing, and Bi's in Bi₂Se₃ by over half.", "The gradients are those of the magnetic state, whose order, uneven filling of the orbitals or slight distortion can give a site a gradient or an asymmetry that the structure's symmetry forbids.", "The remaining notes are on the crystal's structure and ground state.", "The ground state's moments on neptunium are the spins alone, without the orbital moments that spin–orbit coupling brings. The real moments on neptunium, and their order, may be quite different, or they may vanish.", "r²SCAN+U can choose the wrong magnetic order, or give one to a crystal that really has none."], "caution": "The crystal's structure or ground state is in some doubt; see the notes after the results.", "structure": {"cell": {"a": 12.946, "b": 13.187, "c": 14.393}, "sites": [["Rb", "4a", 0, 0, 0.25], ["Np", "8j", 0.1516, 0.3402, 0], ["Br", "4d", 0.5, 0, 0], ["Br", "8j", 0.212, 0.693, 0], ["Br", "16k", 0.0429, 0.2413, 0.1301], ["Br", "16k", 0.2441, 0.0597, 0.3684]], "relaxed_in": "r²SCAN+U (U = 1 eV on Np)", "starting_structure": "a calculated one from the Alexandria database"}, "values": {"sites": {"Np": {"isomer_shift_mm_per_s": -17, "quadrupole_coupling_mm_per_s": null}}}, "ground_state": {"method": "r²SCAN+U", "program": "dft", "energy_above_hull_meV_per_atom": 121, "magnetic_order": "antiferromagnetic"}, "notes_on_the_results": {"notes": ["At Np the calculation gives a quadrupole coupling eQVzz of +18.97 mm/s, from Vzz = +9.69 at 15° to its shortest bond (to Br) and η = 0.09, with Vzz in 10²¹ V/m².", "No quadrupole coupling is given as a value, since the f shell may be partly filled, and this calculation can't be relied on for which of its orbitals are filled.", "No hyperfine field is given, since at Np it usually comes mostly from the 5f electrons' orbital moment, which needs spin–orbit coupling.", "The remaining notes are on the crystal's structure and ground state.", "The electrons with a U may settle in several states, and this is the lowest that a search found in this cell."]}, "run_times": {"this_property": ["r²SCAN single point, 2 runs (28 atoms, spin-polarised): 1.9 min (2×2×2 k-mesh) and 2.0 min (32 k-points) on 16 vCPUs (Intel Xeon).", "r²SCAN single point with electric field gradients (28 atoms, 32 k-points, spin-polarised, 800 eV cutoff): 6.9 min on 32 vCPUs (Intel Xeon).", "Together these used 4.7 vCPU-hours."]}}